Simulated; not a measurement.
{"formula": "Ca2HfPt4Ge3", "space_group": "P-4m2", "property": "electric field gradients and quadrupole couplings", "method": {"name": "r²SCAN", "program": "dft", "known_error": "These runs use's own PAW data, which differ from the ground state's."}, "notes": ["The gradients are for atoms at rest. Vzz is the tensor's principal value of largest size. A coupling is the size of eQVzz/h, for the isotope's tabulated quadrupole moment Q (Stone, IAEA, INDC(NDS)-0833, 2021). A site's number counts its element's sites in the structure's order.", "Spin–orbit coupling is left out, which can move the gradients at and beside Hf and Pt. In our tests it moved some heavy elements' by next to nothing, and Bi's in Bi₂Se₃ by over half."], "caution": "Some of these results are doubtful; see the notes after them.", "structure": {"cell": {"a": 4.127, "c": 11.244}, "sites": [["Ca", "2g", 0, 0.5, 0.2666], ["Hf", "1a", 0, 0, 0], ["Pt", "1c", 0.5, 0.5, 0.5], ["Pt", "1d", 0, 0, 0.5], ["Pt", "2g", 0, 0.5, 0.8512], ["Ge", "1b", 0.5, 0.5, 0], ["Ge", "2g", 0, 0.5, 0.633]], "relaxed_in": "r²SCAN", "starting_structure": "a calculated one from the Alexandria database"}, "values": {"sites": {"Ca": {"Vzz_1e21_V_per_m2": -0.71, "asymmetry": 0.23, "isotope": "43Ca", "quadrupole_coupling_size_MHz": 0.7, "highest_NQR_line_MHz": 0.149}, "Hf": {"Vzz_1e21_V_per_m2": 4.43, "asymmetry": 0.0, "isotope": "177Hf", "quadrupole_coupling_size_MHz": 361, "highest_NQR_line_MHz": 77.3}, "Pt1": {"Vzz_1e21_V_per_m2": -6.78, "asymmetry": 0.0, "Vzz_axis": "along c"}, "Pt2": {"Vzz_1e21_V_per_m2": -5.75, "asymmetry": 0.0, "Vzz_axis": "along c"}, "Pt3": {"Vzz_1e21_V_per_m2": 34.4, "asymmetry": 0.2, "Vzz_axis": "at right angles to c"}, "Ge1": {"Vzz_1e21_V_per_m2": 8.02, "asymmetry": 0.0, "isotope": "73Ge", "quadrupole_coupling_size_MHz": 38.0, "highest_NQR_line_MHz": 6.34}, "Ge2": {"Vzz_1e21_V_per_m2": -6.13, "asymmetry": 0.3, "isotope": "73Ge", "quadrupole_coupling_size_MHz": 29.1, "highest_NQR_line_MHz": 4.81}}}, "ground_state": {"method": "r²SCAN", "program": "dft", "energy_above_hull_meV_per_atom": 80, "magnetic_order": "none"}, "notes_on_the_results": {"notes": ["By Löwdin's projections in the DFT code, Pt1's d orbitals hold 8.98 electrons, and dxy + dx²−y² − (dxz + dyz)/2 − dz² is −0.04, with z along the axis of Vzz; Pt2's d orbitals hold 8.98 electrons, and dxy + dx²−y² − (dxz + dyz)/2 − dz² is −0.04, with z along the axis of Vzz; Pt3's d orbitals hold 8.96 electrons, and dxy + dx²−y² − (dxz + dyz)/2 − dz² is +0.04, with z along the axis of Vzz. These counts move charge from anions to cations, so they compare only between sites with like neighbours, and to about 0.03 electron. A positive imbalance makes Vzz more positive, but uneven p orbitals, which aren't counted, often outweigh it.", "The gradient at Pt1, Pt2 and Pt3 is what is left of large parts that cancel.", "At Ca, Hf, Ge1 and Ge2, a coarser mesh of k-points may change the gradient by up to a quarter, or by 0.04 × 10²¹ V/m² where it is small.", "We haven't compared a gradient at Pt1, Pt2 and Pt3 with measurement, so the known error doesn't cover it."]}, "run_times": {"this_property": ["r²SCAN single point with electric field gradients (10 atoms, 1,960 k-points): 2.1 min on 4 vCPUs (Intel Xeon).", "r²SCAN single point with electric field gradients on a coarser k-mesh as a check (10 atoms, 968 k-points): 40 s on 4 vCPUs (Intel Xeon).", "r²SCAN single point (10 atoms, 432 k-points): 74 s on 4 vCPUs (Intel Xeon).", "Together these used 16 vCPU-minutes."]}}